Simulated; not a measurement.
{"formula": "Na2Li3CoO4", "space_group": "Pnnm", "property": "refractive index and optical absorption", "method": {"name": "r²SCAN+U by independent particles, moved to HSE06's gap, without excitons, local fields, phonons or spin–orbit coupling", "program": "dft", "known_error": "We have no test on magnets, and in our tests on 54 other crystals with direct gaps over 1.2 eV, it missed the refractive index measured below the gap by 3% on average."}, "notes": ["In a magnet one shift for all transitions is crude, and those within an ion's own shell, which colour many such crystals, are missing.", "The onsets share the error of HSE06's gap. In our tests on 44 magnetic insulators of 3d metals, HSE06 missed the measured gap, mostly an edge of absorption, by 0.7 eV on average, and was usually too wide.", "Coordinates of k are in the reciprocal axes of the conventional cell.", "The remaining notes are on the crystal's structure and ground state.", "In our tests on oxides, the gap in r²SCAN with a U missed measured ones by 0.5 eV on average, and was about as often too wide as too narrow.", "r²SCAN+U can choose the wrong magnetic order, or give one to a crystal that really has none."], "structure": {"cell": {"a": 7.913, "b": 8.1, "c": 6.524}, "sites": [["Na", "4e", 0, 0, 0.2423], ["Na", "4g", 0.2589, 0.2451, 0], ["Li", "4g", 0.2639, 0.9055, 0], ["Li", "8h", 0.0147, 0.3496, 0.2567], ["Co", "4g", 0.2239, 0.6143, 0], ["O", "4g", 0.0444, 0.774, 0], ["O", "4g", 0.4395, 0.7192, 0], ["O", "8h", 0.1962, 0.5141, 0.2499]], "relaxed_in": "r²SCAN+U (U = 2.3 eV on Co)", "starting_structure": "a calculated one from the Materials Project"}, "values": {"refractive_index_at_long_wavelengths": 1.75, "electronic_permittivity": 3.07, "refractive_index_at_589_nm": 1.8, "refractive_index_at_589_nm_by_polarisation": {"along a": 1.78, "along b": 1.79, "along c": 1.84}, "birefringence_at_long_wavelengths": 0.049, "birefringence_at_589_nm": 0.059, "abbe_number": 19, "onset_of_direct_absorption_at_1_per_μm_eV": 3.62, "onset_above_band_gap_eV": 0.32, "onset_of_direct_absorption_at_10_per_μm_eV": 3.85, "direct_absorption_at_589_nm_per_μm": 0, "efficiency_of_an_ideal_solar_cell_0.5_μm_thick_by_direct_absorption_percent": 1.1}, "ground_state": {"method": "r²SCAN+U", "program": "dft", "energy_above_hull_meV_per_atom": 0, "magnetic_order": "antiferromagnetic"}, "notes_on_the_results": {"notes": ["Every transition is moved up by 1.41 eV, which makes the least direct gap 3.30 eV, as in HSE06. That is also its band gap.", "The transition across r²SCAN+U's least direct gap, at a point near k = (0.5, 0, 0.41), is forbidden or nearly so: its Kane energy 2|p|²/m is under 0.01 eV. No transition at that point up to 3.0 eV higher has a mean Kane energy of 1 eV.", "Direct absorption that is under 1 per μm, but can still matter in a thick piece, begins at the least direct gap of 3.30 eV.", "Some polarisation reaches 1 per μm at 3.35 eV, and at 3.65 eV all of them do, a spread of 0.30 eV. By axis, it is first reached at 3.64 eV along a, 3.65 eV along b and 3.35 eV along c. In between, the strongest absorption falls back to 0.09 per μm, at 3.53 eV.", "Up to 10 eV, the mean ε₂, smoothed, has 7 peaks, of which the lowest in energy and the most prominent are 1.2 at 3.9 eV, 1.9 at 4.4 eV, 2.1 at 6.3 eV and 2.8 at 7.7 eV."]}, "run_times": {"this_property": ["HSE06 single point with band energies (40 atoms, 16 k-points, bands at 3 k-points, spin-polarised): 2.0 min on 16 vCPUs (AMD EPYC).", "r²SCAN+U single point with independent-particle optics, 2 runs (40 atoms, 96 k-points, spin-polarised): 2.0 min (1 k-point for the optics, 73 empty bands) and 26 min (120 empty bands) on 16 vCPUs (AMD EPYC).", "Together these used 7.9 vCPU-hours."]}}